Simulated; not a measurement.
{"formula": "Cs2CuNbSe4", "space_group": "Fddd", "property": "an insulator's gap by GW with its levels iterated, and r²SCAN's screening held", "method": {"name": "evGW₀, starting from the crystal as relaxed in r²SCAN+rVV10", "program": "VASP 6.6.1; our DFT code", "as_run": ["evGW₀, by VASP on top of our DFT code's G₀W₀, on the structure that r²SCAN+rVV10 relaxed in our DFT code, without spin–orbit coupling or phonons. The levels in G are iterated, while the orbitals and the screening stay r²SCAN's."], "by_quantity": ["band gap, least direct gap: evGW₀"], "in_general": "The quasiparticle levels are put back into the Green's function until they reproduce themselves, while the orbitals and the screening stay r²SCAN's. That suits s and p semiconductors, and fails where r²SCAN's bands are poor. Spin–orbit coupling and phonons are left out. On nine simple solids it missed measured gaps, with phonons' effect removed, by 0.1 eV on average and 0.4 at worst. Our DFT code calculates the first step and VASP the further cycles. Our own scripts extrapolate the first step in plane waves and k-points, add the cycles' change, and interpolate onto denser bands."}, "notes": ["evGW₀, by VASP on top of our DFT code's G₀W₀, on the structure that r²SCAN+rVV10 relaxed in our DFT code, without spin–orbit coupling or phonons. The levels in G are iterated, while the orbitals and the screening stay r²SCAN's."], "structure": {"origin_choice": 2, "cell": {"a": 5.773, "b": 14.454, "c": 25.259}, "sites": [["Cs", "16g", 0.125, 0.125, 0.4461], ["Cu", "8a", 0.125, 0.125, 0.125], ["Nb", "8b", 0.125, 0.125, 0.625], ["Se", "32h", 0.1219, 0.2796, 0.9295]], "relaxed_in": "r²SCAN+rVV10", "starting_structure": "a measured one from the Crystallography Open Database"}, "values": {"band_gap_by_evGW₀_in_eV": 3.07, "least_direct_gap_by_evGW₀_in_eV": 3.39}, "notes_on_the_results": {"notes": ["Band gap by evGW₀: 3.07 eV, indirect, from a point near k = (0.53, 0.14, 0.94) to Γ. The least direct gap is 3.39 eV, at Γ. Here k is in the reciprocal axes of the conventional cell.", "Between the two edge states r²SCAN gives a gap of 1.89 eV, one step of GW from it gives 2.81 and evGW₀ gives 3.07.", "One step keeps only the share Z of the correction, 0.73 at the top and 0.75 at the bottom, and iterating the levels restores part of the rest.", "Convergence: the first step is our DFT code's, extrapolated in its k-mesh and basis, with a remainder that is fitted to higher cutoffs in small cells. What the cycles add to it is VASP's, on 5 k-points with the screening cut off at 100 eV. The numerical error is about ±0.09 eV, its largest part from the first step's extrapolations."], "on_the_method": {"caveats": ["The numerical error is about ±0.09 eV, its largest part from the first step's extrapolations."], "uncertainty_of_the_calculation": {"band gap": "0.09 eV"}}}, "run_times": {"this_calculation": ["Our DFT code, G₀W₀@r²SCAN quasiparticle energies with their ground state, 3 runs (16 atoms): from 39 s (3 k-points, 1,310 bands, 100 eV screening cutoff) to 1.8 min (3 k-points, 1,401 bands, 105 eV screening cutoff) on 4 vCPUs (AMD EPYC), summing to 3.4 min.", "Our DFT code, G₀W₀@r²SCAN quasiparticle energies with their ground state, 2 runs (16 atoms): 51 s (15 k-points, 1,310 bands, 100 eV screening cutoff) and 94 s (3 k-points, 2,650 bands, 165 eV screening cutoff) on 16 vCPUs (AMD EPYC).", "Our DFT code, G₀W₀@r²SCAN quasiparticle energies with their ground state (16 atoms, 3 k-points, 5,130 bands, 260 eV screening cutoff): 4.2 min on 60 vCPUs (AMD EPYC).", "Our DFT code, r²SCAN+rVV10 single point with band energies (16 atoms, 20 k-points, bands at 4 k-points): 11 s on 4 vCPUs (AMD EPYC)."]}}